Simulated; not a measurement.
{"formula": "Ba2MnWO6", "space_group": "Fm-3m", "property": "band gap", "method": {"name": "HSE06, without phonons or spin–orbit coupling, but for the values that name the coupling", "program": "dft", "known_error": "In our tests on 44 magnetic insulators of 3d metals, HSE06 missed the measured gap, mostly an edge of absorption, by 0.7 eV on average, and was usually too wide."}, "notes": ["Whether the gap is direct is judged in the zone of the magnetic cell, which is twice as large as the crystal's primitive cell and folds its bands.", "Excitations within a partly filled d shell can absorb light far below this gap.", "That is with the moments along c, and is only an estimate, since a magnet's band edges may be other states in the two methods.", "The remaining notes are on the crystal's structure and ground state.", "r²SCAN+U can choose the wrong magnetic order, or give one to a crystal that really has none."], "structure": {"cell": {"a": 8.222}, "sites": [["Ba", "8c", 0.25, 0.25, 0.25], ["Mn", "4a", 0, 0, 0], ["W", "4b", 0.5, 0.5, 0.5], ["O", "24e", 0.2656, 0, 0]], "relaxed_in": "r²SCAN+U (U = 1.7 eV on Mn and 3 eV on W)", "starting_structure": "a calculated one from the Materials Project"}, "values": {"band_gap_eV": 3.28, "gap_type": "direct", "least_direct_gap_eV": 3.28, "band_gap_with_spin_orbit_eV": 3.25, "sizes_of_the_largest_moments_within_atomic_spheres_μB": {"Mn": 4.26}}, "measured": ["Measured: ordered moment 4.5 μB (for Mn, give or take 0.1, at 2 K, by neutron diffraction, on a powder)."], "ground_state": {"method": "r²SCAN+U", "program": "dft", "energy_above_hull_meV_per_atom": 0, "band_gap_eV": 2.43, "band_gap_with_spin_orbit_eV": 2.4, "magnetic_order": "antiferromagnetic"}, "notes_on_the_results": {"notes": ["The gap with spin–orbit coupling is HSE06's, less the 0.03 eV that the coupling takes from the gap in r²SCAN+U on this structure."]}, "run_times": {"this_property": ["HSE06 single point with band energies (20 atoms, 36 k-points, bands at 1 k-point, spin-polarised): 2.3 min on 16 vCPUs (AMD EPYC)."]}}